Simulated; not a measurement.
{"formula": "Sr2Ag(BO3)2", "space_group": "C2/m", "property": "refractive index and optical absorption", "method": {"name": "r²SCAN by independent particles, moved to HSE06's gap, without excitons, local fields, phonons or spin–orbit coupling", "program": "dft", "known_error": "We have no test on magnets, and in our tests on 54 other crystals with direct gaps over 1.2 eV, it missed the refractive index measured below the gap by 3% on average."}, "notes": ["The onsets share the error of HSE06's gap. We have no test on such magnets, and in our tests on 44 magnetic insulators of 3d metals HSE06 missed the measured gap by 0.7 eV on average.", "The remaining notes are on the crystal's structure and ground state.", "r²SCAN can choose the wrong magnetic order, or give one to a crystal that really has none."], "caution": "Some of these results are doubtful; see the notes after them.", "structure": {"cell": {"a": 9.93, "b": 5.082, "c": 6.097, "beta": 115.68}, "sites": [["Ag", "2a", 0, 0, 0], ["Sr", "4i", 0.1996, 0, 0.7], ["B", "4i", 0.4793, 0, 0.2474], ["O", "4i", 0.3291, 0, 0.1569], ["O", "8j", 0.0641, 0.27, 0.2985]], "relaxed_in": "r²SCAN", "starting_structure": "a calculated one, made by putting other elements into a structure from the Materials Project or the Crystallography Open Database and relaxing it with the learned potential PET-OMat"}, "values": {"refractive_index_at_long_wavelengths": 2.21, "electronic_permittivity": 5.17, "refractive_index_at_589_nm": 4.87, "refractive_index_at_589_nm_by_polarisation": {"at 9° from a": 1.79, "nearly perpendicular to the ab plane": 2.1, "along b": 10.72}, "birefringence_at_long_wavelengths": 1.204, "birefringence_at_589_nm": 8.936, "abbe_number": null, "onset_of_direct_absorption_at_1_per_μm_eV": 2.09, "onset_above_band_gap_eV": 0.03, "onset_of_direct_absorption_at_10_per_μm_eV": 2.09, "direct_absorption_at_589_nm_per_μm": 45, "efficiency_of_an_ideal_solar_cell_0.5_μm_thick_by_direct_absorption_percent": 19.6}, "ground_state": {"method": "r²SCAN", "program": "dft", "energy_above_hull_meV_per_atom": 13, "magnetic_order": "antiferromagnetic"}, "notes_on_the_results": {"notes": ["Every transition is moved up by 1.40 eV, which makes the least direct gap 2.09 eV, as in HSE06. The band gap in HSE06 is 2.06 eV, and without phonons nothing is absorbed between the two.", "The transition across r²SCAN's least direct gap is weak: its Kane energy 2|p|²/m is 0.76 eV, as a mean over polarisations. No transition at that point up to 3.0 eV higher has a mean Kane energy of 1 eV. But absorption is strong just above that gap, so the transition across the least direct gap doesn't describe the edge.", "Some polarisation reaches 1 per μm at 2.09 eV, and at 2.97 eV all of them do, a spread of 0.88 eV. The first polarisation lies along b and the last at 10° from a, 87° apart. In between, the strongest absorption falls back to 0.01 per μm, at 2.82 eV.", "Up to 9 eV, the mean ε₂, smoothed, has peaks of 19 at 2.2 eV, 1.7 at 3.9 eV and 1.3 at 5.1 eV.", "Light of 589 nm lies above the direct gap, so the index there is the real part of a complex one, which we haven't tested and which can change fast with the wavelength. The mean index doesn't rise from 656 nm to 486, where it is 2.99 and 1.50, so it has no Abbe number.", "The mean indices, the absorption, its onsets and the efficiency are from n and k averaged over the three principal polarisations, whose permittivities are the eigenvalues of the complex tensor. The electronic permittivity is the mean of those eigenvalues in the static limit, and so needn't be the mean index squared. At 589 nm the three polarisations have indices of 1.79, 2.10 and 10.72, and coefficients 4πk/λ of 0.43, 3.2 and 132 per μm. The onsets that are given for single polarisations are for linear ones, which needn't be these. Where the polarisations differ much, a real film or powder can be far from their mean, depending on its grains' size and orientation.", "Sunlight (AM1.5G) offers 13.2 mA/cm² above the band gap of 2.06 eV, of which a film 500 nm thick on a mirror, with no reflection at its front, absorbs 12.1. With only the radiative loss of a perfect absorber with that gap, a film's efficiency would be 19.6%. That is as uncertain as the absorption near the edge.", "At photon energies where a polarisation has a negative ε₁ and an ε₂ under 0.05, it reflects light and hardly absorbs it, so its k counts as zero in the absorption, the onsets and the efficiency. That holds for a uniform film, and for these smeared lines, which have no far tails. Lines with tails could absorb much of that light, and so could a film of very fine grains, unless all three ε₁ are negative. Counting that k would raise the efficiency from 19.6 to 20.6%.", "The shift exceeds the gap that it corrects, so the strength of the absorption near the edge is uncertain. Where that absorption is strong, the index is uncertain too, even at long wavelengths. In a magnet one shift for all transitions is crude, and those within an ion's own shell, which colour many such crystals, are missing. Local fields, which are strong in a molecule or a molecular ion, would lower the index most along its bonds, and can halve the birefringence.", "The remaining notes are on the crystal's structure and ground state.", "Without a U, the gap in r²SCAN of a compound with moments on an open d shell can be several times too narrow."]}, "run_times": {"this_property": ["HSE06 single point with band energies (22 atoms, 36 k-points, bands at 12 k-points, spin-polarised): 80 s on 16 vCPUs (AMD EPYC).", "r²SCAN single point with independent-particle optics, 2 runs (22 atoms, 144 k-points, spin-polarised): 74 s (1 k-point for the optics, 48 empty bands) and 55 min (82 empty bands) on 16 vCPUs (AMD EPYC).", "Together these used 15 vCPU-hours."]}}